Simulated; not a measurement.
{"formula": "C11H11IN2O2", "space_group": "P-1", "property": "effective masses", "method": {"name": "r²SCAN+rVV10 without spin–orbit coupling or phonons, as the bare bands' conductivity masses, averaged over each edge's carriers at 300 K", "program": "The DFT code and BoltzTraP2 26.3.1"}, "notes": ["A carrier's mass is the harmonic mean over directions.", "The distance to the next band is the least at one k-point, among the states within 0.1 eV of the edge.", "Spin–orbit coupling on its heavy atoms can change the masses markedly.", "Values are capped at 50 mₑ. A heavier mass is only rough, and the interpolation's noise can make it far too light.", "Coordinates of k are in the reciprocal axes of the conventional cell.", "The remaining notes are on the crystal's structure and ground state.", "In a crystal of molecules, the gap in r²SCAN+rVV10 was typically 35 to 45% narrower than by G₀W₀ in our tests."], "structure": {"cell": {"a": 7.917, "b": 7.768, "c": 10.94, "alpha": 90, "beta": 77.79, "gamma": 57.87}, "sites": [["C", "2i", 0.1378, 0.0815, 0.1636], ["C", "2i", 0.1669, 0.9339, 0.2568], ["C", "2i", 0.2154, 0.7284, 0.219], ["C", "2i", 0.215, 0.4768, 0.0698], ["C", "2i", 0.2373, 0.6547, 0.0885], ["C", "2i", 0.2425, 0.323, 0.4714], ["C", "2i", 0.2557, 0.4901, 0.4992], ["C", "2i", 0.2651, 0.1882, 0.5588], ["C", "2i", 0.2927, 0.5209, 0.6138], ["C", "2i", 0.3023, 0.2191, 0.6732], ["C", "2i", 0.3173, 0.3845, 0.701], ["H", "2i", 0.0296, 0.0971, 0.11], ["H", "2i", 0.0832, 0.2287, 0.2151], ["H", "2i", 0.0999, 0.4816, 0.147], ["H", "2i", 0.2023, 0.7737, 0.4436], ["H", "2i", 0.1746, 0.4786, 0.9806], ["H", "2i", 0.2109, 0.3009, 0.3833], ["H", "2i", 0.2836, 0.027, 0.0948], ["H", "2i", 0.2511, 0.0612, 0.5372], ["H", "2i", 0.3028, 0.6513, 0.6351], ["H", "2i", 0.3476, 0.4096, 0.7892], ["H", "2i", 0.3621, 0.3335, 0.0658], ["O", "2i", 0.143, 0.9892, 0.3691], ["O", "2i", 0.2738, 0.7331, -0.0022], ["N", "2i", 0.2302, 0.6323, 0.4153], ["N", "2i", 0.2356, 0.5937, 0.299], ["I", "2i", 0.3251, 0.0158, 0.8045]], "relaxed_in": "r²SCAN+rVV10", "starting_structure": "a measured one from the Crystallography Open Database"}, "values": {"electron_mass_mₑ": 6.2, "electron_masses_by_direction_mₑ": {"at 15° from a": 3.4, "at 12° from [01−1]": 6.5, "at 18° from [1−1−1]": 29}, "electron_density_of_states_mass_mₑ": 5.9, "effective_density_of_conduction_states_at_300_K_per_cm3": 3.6e+20, "conduction_bottom_at": "zone-boundary point k = (0, 0, 0.5)", "distance_to_the_next_conduction_band_eV": 0.1, "hole_mass_mₑ": 3.2, "hole_masses_by_direction_mₑ": {"at 24° from [01−1]": 1.3, "at 29° from the normal to the bc plane": 6.2, "at 12° from [111]": "over 50"}, "hole_density_of_states_mass_mₑ": 5.7, "effective_density_of_valence_states_at_300_K_per_cm3": 3.4e+20, "valence_top_at": "zone-boundary point k = (0.5, 0.5, 0.5)", "distance_to_the_next_valence_band_eV": 0.26}, "ground_state": {"method": "r²SCAN+rVV10", "program": "dft", "energy_above_hull_meV_per_atom": 292, "magnetic_order": "none"}, "notes_on_the_results": {"notes": ["Holes, whose edge lies at the zone-boundary point k = (0.5, 0.5, 0.5): 1.28 mₑ at 24° from [01−1], 6.25 at 29° from the normal to the bc plane and 290 at 12° from [111], with a harmonic mean of 3.18. Their density-of-states mass, with all bands and valleys, is 5.73 mₑ. At the edge's own wavevector, the next band lies 0.46 eV lower. Among the states within 0.1 eV of the edge, that vertical distance falls to about 0.26 eV.", "The remaining notes are on the crystal's structure and ground state.", "Its volume ends 10% smaller than in the measured structure from which it began. The calculation leaves out thermal and zero-point expansion."], "on_the_method": {"known_error": "We have no test on crystals of molecules or on bands as narrow as its electrons' and holes', whose masses depend strongly on the functional, and whose real carriers often hop as small polarons."}}, "run_times": {"this_property": ["r²SCAN+rVV10 single point with band energies, 5 runs (54 atoms, 18 k-points): from 14 s (bands at 56 k-points) to 36 s (bands at 294 k-points) on 16 vCPUs (AMD EPYC), summing to 2.3 min.", "BoltzTraP2, band interpolation and Boltzmann transport (54 atoms, 6 bands, 573 irreducible k-points): 6 s on 4 vCPUs (AMD EPYC).", "Together these used 38 vCPU-minutes."]}}